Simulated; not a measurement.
{"formula": "CaLa2Sb2", "space_group": "P4/mbm", "property": "relaxed structure and formation energy", "method": {"name": "r²SCAN+rVV10", "program": "dft", "known_error": "On compounds with a large volume per atom in our tests, it missed measured formation enthalpies by 0.06 eV per atom and volumes by 1.7% on average. Its competing phases and elements may have used any of our builds. Put on one zero, their energies agreed within 0.13 meV per atom in nine of ten, but about one magnetic run in fifty ended in another state."}, "notes": ["A learned potential took the relaxation's first steps, and DFT finished it. No distortion of lower symmetry was looked for, except any that an order of spins or orbitals brings, so the crystal may be unstable against one.", "The values with spin–orbit coupling rest on a further run, with no atom moved. All the others leave it out.", "The hull is built from a list of measured and predicted phases of these elements, in the same method. Most of those were relaxed by a learned potential and then loosely by DFT, which in a few left the potential's cell as it was.", "The states at the Fermi level are averaged over about 0.1 eV.", "The formation energy is relative to fcc Ca, double hcp La and rhombohedral Sb.", "Our list of phases has no other structure of this formula, so none was compared."], "values": {"formation_energy_eV_per_atom": -1.271, "energy_above_hull_meV_per_atom": 0, "cohesive_energy_eV_per_atom": 4.52, "band_gap_eV": 0.0, "states_at_fermi_level_per_eV_per_atom": 0.3, "unenhanced_sommerfeld_coefficient_mJ_per_K2_per_mol_of_atoms": 0.71, "density_g_per_cm3": 5.79, "volume_Å3_per_atom": 32.19, "magnetic_order": "none", "formation_energy_with_spin_orbit_eV_per_atom": -1.274, "band_gap_with_spin_orbit_eV": 0.0, "states_at_fermi_level_with_spin_orbit_per_eV_per_atom": 0.3, "dimensions_of_bonding": 3, "is_polar": false, "nearest_neighbours_Å": {"La–Sb": 3.23, "Ca–Sb": 3.24}, "neighbours": {"Ca": "4 Sb at 3.24 Å and 8 La at 3.92 Å", "La": "6 Sb (2 at 3.23 and 4 at 3.41 Å), 1 La at 3.67 Å and 4 Ca at 3.92 Å", "Sb": "6 La (2 at 3.23 and 4 at 3.41 Å) and 2 Ca at 3.24 Å"}, "shortest_distances_of_other_pairs_Å": {"Sb–Sb": 3.69}, "lowest_mixture_of_other_formulas": [{"formula": "La4Sb3", "space_group": "I-43d", "share_of_atoms": 0.56, "formation_energy_eV_per_atom": -1.338, "structure_is_from": "the Materials Project"}, {"formula": "Ca5Sb3", "space_group": "Pnma", "share_of_atoms": 0.32, "formation_energy_eV_per_atom": -1.196, "structure_is_from": "the Materials Project"}, {"formula": "La2Sb", "space_group": "I4/mmm", "share_of_atoms": 0.12, "formation_energy_eV_per_atom": -1.091, "structure_is_from": "the Materials Project"}], "energy_above_that_mixture_meV_per_atom": -8}, "structure": {"cell": {"a": 8.539, "c": 4.414}, "sites": [["Ca", "2a", 0, 0, 0], ["La", "4h", 0.1521, 0.6521, 0.5], ["Sb", "4g", 0.3471, 0.8471, 0]], "relaxed_in": "r²SCAN+rVV10", "before_relaxation": {"source": "a calculated one from the Alexandria database", "space_group": "P4/mbm", "cell": {"a": 8.578, "c": 4.421}, "sites": [["Ca", "2a", 0, 0, 0], ["La", "4h", 0.1534, 0.6534, 0.5], ["Sb", "4g", 0.349, 0.849, 0]]}}, "notes_on_the_results": {"notes": ["The relaxed crystal is itself among the listed phases, one from Alexandria.", "No lower state came from starting with parallel spins."]}, "run_times": {"relaxation_and_ground_state": ["The learned potential PET-MAD, first guess at the structure, which DFT may not use (10 atoms): 18 s on 4 vCPUs (AMD EPYC).", "r²SCAN+rVV10 single point, 5 runs (10 atoms): from 13 s (108 k-points, spin-polarised, light settings) to 30 s (256 k-points) on 4 vCPUs, summing to 95 s.", "r²SCAN+rVV10 relaxation (10 atoms, 108 k-points, 6 steps): 7 s on 16 vCPUs (AMD EPYC 9R45).", "r²SCAN+rVV10 single point with band energies (10 atoms, 160 k-points, bands at 93 k-points): 91 s on 4 vCPUs (AMD EPYC 7R43).", "r²SCAN+rVV10 single point with density of states (10 atoms, 64 k-points, 512-point k-mesh for the density of states): 11 s on 16 vCPUs (Intel Xeon).", "r²SCAN+rVV10+SOC single point with density of states (10 atoms, 64 k-points, 512-point k-mesh for the density of states): 4 s on one H100 GPU.", "Together these used 18 vCPU-minutes and 4 s of an H100."]}}